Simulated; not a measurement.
{"formula": "CeRh3", "space_group": "Pm-3m", "property": "relaxed structure and ground state", "method": {"name": "r²SCAN+rVV10", "program": "dft", "in_general": "The crystal is relaxed with density functional theory in a plane-wave PAW code, using r²SCAN+rVV10, with spin. That is r²SCAN, a meta-GGA functional, with the nonlocal rVV10 term for dispersion forces. DFT starts from a learned potential's guess (PET-MAD or PET-OMat) where that lies near the starting structure, and from the starting structure too where the guess goes far. A few collinear magnetic orders are tried wherever a moment survives, and the relaxation keeps the starting symmetry unless such an order lowers it. All this is at 0 K, for perfectly ordered crystals, without zero-point energy, spin–orbit coupling or a Hubbard U."}, "notes": ["r²SCAN leaves the 4f electron of trivalent Ce at the Fermi level, which can make an insulator a metal. A partly filled 4f shell has several states in r²SCAN, and a calculation can end in one that is up to 0.1 eV per atom above the lowest."], "caution": "Some of these results are doubtful; see the notes after them.", "structure": {"cell": {"a": 4.015}, "sites": [["Ce", "1a", 0, 0, 0], ["Rh", "3c", 0, 0.5, 0.5]], "relaxed_in": "r²SCAN+rVV10", "starting_structure": "a measured one from the Crystallography Open Database", "before_relaxation": {"space_group": "Pm-3m", "cell": {"a": 4.023}, "sites": [["Ce", "1a", 0, 0, 0], ["Rh", "3c", 0, 0.5, 0.5]]}}, "values": {"volume_Å3_per_atom": 16.18, "density_g_per_cm3": 11.52, "formation_energy_eV_per_atom": -0.648, "cohesive_energy_eV_per_atom": 6.1, "band_gap_eV": 0.0, "magnetic_order": "none"}, "measured": ["Measured at an unlisted temperature: a = 4.023 Å (Harris et al., Journal of the Less-Common Metals 29, 299, 1972; COD 1524497). The relaxed volume is 0.6% smaller."], "notes_on_the_results": {"notes": ["Relaxed CeRh₃: space group Pm-3m, 4 atoms in the primitive cell, 16.18 Å³ per atom, 11.52 g/cm³", "Neighbours: Ce has 12 Rh at 2.84 Å [cuboctahedron]. Rh has 4 Ce at 2.84 Å and 8 Rh at 2.84 Å [cuboctahedron].", "Formation energy: −0.648 eV per atom, from fcc Ce (space group Fm-3m) and fcc Rh (space group Fm-3m).", "Cohesive energy: 6.10 eV per atom, from free atoms. The elements' own are Ce 4.35, Rh 5.82. The calculated values leave out spin–orbit coupling.", "Magnetism: no moments. No lower state came from starting with parallel spins. The first, coarse run had moments, which died in the relaxation.", "Band gap (r²SCAN+rVV10): none, so it is a metal. The density of states at the Fermi level, averaged over about 0.1 eV, is 0.76 per eV per atom."], "on_the_method": {"caveats": ["The calculated values leave out spin–orbit coupling."]}}, "run_times": {"this_calculation": ["r²SCAN+rVV10 single point, 4 runs (4 atoms): from 11 s (500 k-points, light settings) to 26 s (500 k-points, spin-polarised, light settings) on 4 vCPUs (Intel Xeon), summing to 79 s.", "r²SCAN+rVV10 relaxation, 2 runs (4 atoms, 9×9×9 k-mesh, spin-polarised, 5 steps): 89 s to 1.7 min each on 4 vCPUs (Intel Xeon).", "r²SCAN+rVV10 relaxation (4 atoms, 3,456 k-points, 4 steps): 19 s on 16 vCPUs (Intel Xeon).", "r²SCAN+rVV10 single point with band energies (4 atoms, 686 k-points, bands at 140 k-points): 22 s on 4 vCPUs (Intel Xeon).", "Together these used 25 vCPU-minutes."]}}